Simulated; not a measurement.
{"formula": "Ir3Te4S2", "space_group": "C2/m", "property": "Mössbauer parameters", "of": {"nucleus": "193Ir"}, "method": {"name": "r²SCAN", "program": "dft", "known_error": "These runs use's own PAW data, which differ from the ground state's."}, "notes": ["Spin–orbit coupling is left out, which can move the gradients at and beside Ir and Te. In our tests it moved some heavy elements' by next to nothing, and Bi's in Bi₂Se₃ by over half."], "structure": {"cell": {"a": 19.275, "b": 3.889, "c": 5.212, "beta": 94.52}, "sites": [["Ir", "2a", 0, 0, 0], ["Ir", "4i", 0.3421, 0, 0.5228], ["Te", "4i", 0.2213, 0, 0.7425], ["Te", "4i", 0.4535, 0, 0.2771], ["S", "4i", 0.1163, 0, 0.2195]], "relaxed_in": "r²SCAN", "starting_structure": "a calculated one from the Open Quantum Materials Database"}, "values": {"sites": {"Ir1": {"isomer_shift_mm_per_s": -0.62, "quadrupole_splitting_mm_per_s": 1.47, "Vzz_1e21_V_per_m2": 9.49, "asymmetry": 0.19, "Vzz_axis": "at 86° to its shortest bond (to S)"}, "Ir2": {"isomer_shift_mm_per_s": -0.67, "quadrupole_splitting_mm_per_s": -1.53, "Vzz_1e21_V_per_m2": -9.18, "asymmetry": 0.71, "Vzz_axis": "along b"}}, "mean_isomer_shift_mm_per_s": -0.65}, "ground_state": {"method": "r²SCAN", "program": "dft", "energy_above_hull_meV_per_atom": 38, "magnetic_order": "none"}, "notes_on_the_results": {"notes": ["The parameters are for atoms at rest. Velocities are for the γ ray of 73 keV. The splitting has the sign of eQVzz, for the ground level's tabulated quadrupole moment Q of +751 mb (Stone, IAEA, INDC(NDS)-0833, 2021). A site's number counts its element's sites in the structure's order.", "By Löwdin's projections in the DFT code, Ir1's d orbitals hold 8.03 electrons, and dxy + dx²−y² − (dxz + dyz)/2 − dz² is −0.01, with z along the axis of Vzz; Ir2's d orbitals hold 8.05 electrons, and dxy + dx²−y² − (dxz + dyz)/2 − dz² is +0.05, with z along the axis of Vzz. These counts move charge from anions to cations, so they compare only between sites with like neighbours, and to about 0.03 electron. A positive imbalance makes Vzz more positive, but uneven p orbitals, which aren't counted, often outweigh it.", "The isomer shift is against Ir metal, from the density at the nucleus by a straight line that is fitted to the measured shifts of 7 sites. So few sites make the known error itself unsure, and five of them are complex ions, which we calculated in salts of our own choice."]}, "run_times": {"this_property": ["r²SCAN single point with electric field gradients (9 atoms, 2,160 k-points): 38 s on 16 vCPUs (Intel Xeon).", "r²SCAN single point with electric field gradients on a coarser k-mesh as a check (9 atoms, 1,080 k-points): 52 s on 4 vCPUs (Intel Xeon).", "r²SCAN single point (9 atoms, 512 k-points): 22 s on 16 vCPUs (AMD EPYC).", "Together these used 19 vCPU-minutes."]}}